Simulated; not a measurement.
{"formula": "Li4GdUO6", "space_group": "C2", "property": "effective masses", "method": {"name": "r²SCAN+U without spin–orbit coupling or phonons, as the bare bands' conductivity masses, averaged over each edge's carriers at 300 K", "program": "The DFT code and BoltzTraP2 26.3.1"}, "notes": ["A carrier's mass is the harmonic mean over directions.", "The distance to the next band is the least at one k-point, among the states within 0.1 eV of the edge.", "The moments are held in their order, which a real crystal may have lost at 300 K. Another order, even of nearly the same energy, can halve or double a heavy mass.", "Values are capped at 50 mₑ. A heavier mass is only rough, and the interpolation's noise can make it far too light.", "These masses can depend strongly on the U, and with the same U two codes differed by a quarter in one of our tests. Real carriers in such a crystal may hop as small polarons, which are left out.", "In reality an actinide's 5f bands are much changed by spin–orbit coupling and by correlation, which are left out, so the figures for any edge that is made of them are only a rough guide.", "The remaining notes are on the crystal's structure and ground state.", "The ground state's moments on uranium are the spins alone, without the orbital moments that spin–orbit coupling brings. The real moments on uranium, and their order, may be quite different, or they may vanish.", "In our tests on UO₂, CeO₂ and CeF₃, the gap in r²SCAN+U was about 1 to 3 eV too narrow (against the measured gaps in Chen and Kaltsoyannis, J. Phys. Chem. C 126, 11426, 2022; Lukens et al., Chemical Science, 2023; and Itoh et al., Journal of Luminescence, 2009).", "With spin–orbit coupling a gap in r²SCAN+U is usually too narrow, so it needn't be nearer the real one than the gap without.", "r²SCAN+U can choose the wrong magnetic order, or give one to a crystal that really has none."], "caution": "Some of these results are doubtful; see the notes after them.", "values": {"electron_mass_mₑ": 18, "electron_masses_by_direction_mₑ": {"along b": 8.1, "along a": 26, "normal to the ab plane": "over 50"}, "electron_density_of_states_mass_mₑ": 16, "effective_density_of_conduction_states_at_300_K_per_cm3": 1.5e+21, "distance_to_the_next_conduction_band_of_its_spin_eV": 0.02, "hole_mass_mₑ": "over 50", "hole_masses_by_direction_mₑ": {"at 3° from a": "over 50", "at 3° from the normal to the ab plane": "over 50", "along b": "over 50"}, "hole_density_of_states_mass_mₑ": 32, "effective_density_of_valence_states_at_300_K_per_cm3": 4.6e+21, "distance_to_the_next_valence_band_of_its_spin_eV": 1.26}, "structure": {"cell": {"a": 5.623, "b": 10.016, "c": 5.248, "beta": 108.85}, "sites": [["Li", "2a", 0, 0, 0], ["Li", "2a", 0, 0.2674, 0], ["Li", "2a", 0, 0.6216, 0], ["Li", "2b", 0, 0.1366, 0.5], ["Gd", "2b", 0, 0.8062, 0.5], ["U", "2b", 0, 0.4742, 0.5], ["O", "4c", 0.2276, 0.3188, 0.7396], ["O", "4c", 0.2326, 0.6336, 0.7512], ["O", "4c", 0.25, 0.4797, 0.2717]], "relaxed_in": "r²SCAN+U (U = 1 eV on uranium)", "starting_structure": "a calculated one from the Open Quantum Materials Database"}, "ground_state": {"method": "r²SCAN+U", "program": "dft", "energy_above_hull_meV_per_atom": 87, "magnetic_order": "antiferromagnetic"}, "notes_on_the_results": {"notes": ["Electrons: 8.07 mₑ along b, 25.5 along a and 200 normal to the ab plane, with a harmonic mean of 17.8. Their density-of-states mass, with all bands and valleys, is 15.6 mₑ. At the edge's own wavevector, the next band of its spin lies 0.08 eV higher. Among the states within 0.1 eV of the edge, that vertical distance falls to about 0.02 eV.", "Holes: 300 mₑ at 3° from a, 1900 at 3° from the normal to the ab plane and 3200 along b, with a harmonic mean of 720. Their density-of-states mass, with all bands and valleys, is 32.3 mₑ. At the edge's own wavevector, the next band of its spin lies 1.26 eV lower. Among the states within 0.1 eV of the edge, that vertical distance is no smaller.", "The magnetic cell is twice as large as the crystal's primitive cell. That folds the bands, so the next band can be the same one, brought from another wavevector."], "on_the_method": {"known_error": "We have no test on magnets or on bands as narrow as its electrons' and holes', whose masses depend strongly on the functional and the U, and whose real carriers often hop as small polarons."}}, "run_times": {"this_property": ["r²SCAN+U single point with band energies, 4 runs (24 atoms, 192 k-points, spin-polarised): from 4.5 min (bands at 64 k-points) to 8.8 min (bands at 320 k-points) on 16 vCPUs (Intel Xeon), summing to 26 min.", "BoltzTraP2, band interpolation and Boltzmann transport (24 atoms, 20 bands, 259 irreducible k-points): 6 s on 4 vCPUs (AMD EPYC).", "Together these used 6.8 vCPU-hours."]}}